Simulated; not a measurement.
{"formula": "Sc5Ru4Pb", "space_group": "P4/mmm", "property": "optical response and colour of a metal", "method": {"name": "r²SCAN", "program": "dft", "known_error": "In our tests on 21 metals, its reflectance near 633 nm missed the measured one by 4 percentage points in the median, but by 19 to 28 in copper, TiN and AuAl₂, and in an earlier test by 38 in VN."}, "notes": ["The spectrum is that of independent particles, without local fields or spin–orbit coupling. The free electrons' damping isn't calculated, but taken as 0.1 eV. The transitions between bands are smeared by 0.1 eV, and their lifetimes, which would smooth peaks and dips, are left out.", "A reflectance is a flat surface's at normal incidence, and the colour is that of its mirror reflection in daylight. They and ε are means over polarisations. The film is free-standing and has that mean ε, and the sunlight is AM1.5G. The sphere is far smaller than the wavelength, and a value for a range is a mean over photon energy. The dip is the lowest clear local minimum from 390 to 750 nm, and its place is only rough.", "The lowest plasmon is taken as the first energy at which ε₁ rises through zero with an ε₂ under 2, or under 5 if that zero is sharp. The strongest peak of energy loss can lie far higher. Over 8 eV ε₁ often grazes zero, so the plasmon can be many eV wide, and another zero could have counted. Its energy hasn't been tested against measurement."], "structure": {"cell": {"a": 3.254, "c": 16.859}, "sites": [["Sc", "1a", 0, 0, 0], ["Sc", "2g", 0, 0, 0.1849], ["Sc", "2g", 0, 0, 0.3672], ["Ru", "2h", 0.5, 0.5, 0.0942], ["Ru", "2h", 0.5, 0.5, 0.284], ["Pb", "1d", 0.5, 0.5, 0.5]], "relaxed_in": "r²SCAN", "starting_structure": "a calculated one from the Open Quantum Materials Database"}, "values": {"unscreened_plasma_energy_of_free_electrons_eV": 5.0, "least_unscreened_plasma_energy_over_polarisations_eV": 2.59, "polarisation_of_plasmon_and_onset": "across c", "lowest_plasmon_eV": 11.58, "interband_onset_eV": null, "reflectance_percent": {"450 nm": 42, "550 nm": 49, "633 nm": 48, "650 nm": 49}, "permittivity_at_633_nm": {"ε1": 2.3, "ε2": 16}, "dip_in_reflectance": {"wavelength_nm": 440, "reflectance_percent": 42}, "interband_ε2": {"0.5 eV": 98, "0.75 eV": 52, "1 eV": 33, "1.25 eV": 20, "1.5 eV": 16, "2 eV": 16, "3 eV": 16, "5 eV": 11}, "colour_CIELAB": {"L*": 75, "a*": -1, "b*": 6, "C*": 6}, "sunlight_absorbed_by_an_opaque_piece_percent": 41, "daylight_through_a_10_nm_film_percent": 28, "width_of_hyperbolic_range_eV": 0.0, "absorption_of_a_small_sphere_in_water_um2_per_um3": {"400 to 700 nm": 15, "700 to 1350 nm": 6.6}, "mean_interband_ε2_from_800_to_2500_nm": 40}, "ground_state": {"method": "r²SCAN", "program": "dft", "energy_above_hull_meV_per_atom": 0, "magnetic_order": "none"}, "notes_on_the_results": {"notes": ["The free electrons' plasma energy is 5.00 eV (5.8 across c and 2.6 along c). The plasmon is given for light polarised across c, where the crystal conducts best. That polarisation's ε₁ first rises through zero at 1.64 eV, but with an ε₂ of 16 that is too damped to count as a plasmon. The lowest zero that is sharp, or has little loss, is the plasmon at 11.58 eV.", "Up to 8 eV, the mean ε₂ of the transitions between bands has local peaks of 99 at 0.5 eV and 19 at 4.2 eV. For light polarised across c, the ε₂ of the transitions between bands is already over 1 at 0.3 eV, the lowest energy that is looked at, so no onset is given. A clear window, in which it stays under 1 just above the plasmon, is looked for only where the plasmon lies under 5 eV.", "At 633 nm, by axis, ε is 4.1 + 18i across c and −1.5 + 12i along c.", "The absorption of a small sphere of it in water has no strong, clear peak between 0.5 and 5 eV, but rises to 43 μm² per μm³ by 5 eV. The sphere's plasmon needs ε₁ near −3.5 and a small ε₂.", "From 1.65 eV to 2.05 eV, ε₁ is negative for one polarisation and positive for another, and that is the widest of several such stretches. But to count as hyperbolic it has to be larger in size than ε₂ in both, and no such range is 0.05 eV wide. Within that stretch it comes nearest at 1.91 eV, where ε is 3.9 + 17i across c and −2.7 + 12i along c."]}, "run_times": {"this_property": ["r²SCAN single point with independent-particle optics (10 atoms, 507 k-points, 166 bands, k·p interpolation between the k-points): 3.4 min on 4 vCPUs (Intel Xeon)."]}}